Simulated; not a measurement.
{"formula": "MoO3", "space_group": "Pna2_1", "property": "dielectric response", "method": {"name": "r²SCAN perturbation theory, at 0 K", "program": "dft", "known_error": "In our tests against measurements, in r²SCAN, electronic permittivities over 5, in transition metals' compounds, were typically 16% too high (12 crystals), and static ones over 40 were from 6 to 130% too high, the largest worst (8, mostly measured at room temperature)."}, "notes": ["The indices and the reflectance, at normal incidence, hold well below the gap and above the vibrations, and the polarisability is by Clausius and Mossotti's relation. A single permittivity is a mean over directions, and the single index and the reflectance follow from the mean electronic permittivity. The principal indices are listed lowest first, and the birefringence is their spread.", "Tensors have x along a and y in the plane of a and b, and a Born tensor is that of the atom at its site's listed position, with a row for each direction of the field. An element's sites are numbered in the structure's order.", "The listed frequencies are harmonic, at Γ and transverse, with each degenerate set given once. Stability away from Γ wasn't calculated.", "The static permittivity is for a cell that keeps its shape, so it leaves out any part from a piezoelectric strain.", "The remaining notes are on the crystal's structure and ground state.", "The gap in r²SCAN is typically 20 to 30% too narrow, by our tests."], "structure": {"cell": {"a": 5.587, "b": 5.423, "c": 7.164}, "sites": [["Mo", "4a", 0.0834, 0.006, 0], ["O", "4a", 0.0083, 0.9309, 0.2479], ["O", "4a", 0.1987, 0.2867, 0.4594], ["O", "4a", 0.2512, 0.7711, 0.5362]], "relaxed_in": "r²SCAN", "starting_structure": "a calculated one from the Alexandria database"}, "values": {"static_permittivity": 48.4, "electronic_permittivity": 5.3, "ionic_permittivity": 43.1, "refractive_index": 2.3, "principal_refractive_indices": [2.087, 2.219, 2.573], "birefringence": 0.486, "reflectance_below_the_gap": 0.155, "electronic_polarisability_Å3_per_formula_unit": 7.63, "static_permittivity_tensor": [[9.69, 0, 0], [0, 10.3, 0], [0, 0, 125]], "electronic_permittivity_tensor": [[4.35, 0, 0], [0, 4.92, 0], [0, 0, 6.62]], "born_charges_e": [{"site": "Mo", "mean": 7.5, "tensor": [[5.6, 0.32, -0.04], [-0.46, 7.01, 0.81], [-0.05, -1.47, 9.9]]}, {"site": "O1", "mean": -3.24, "tensor": [[-1.2, -0.09, 0.9], [0.01, -0.92, 0.15], [1.87, 0.16, -7.59]]}, {"site": "O2", "mean": -2.13, "tensor": [[-2.28, -1.69, -0.19], [-2.06, -2.93, -0.23], [-0.22, -0.19, -1.17]]}, {"site": "O3", "mean": -2.14, "tensor": [[-2.12, 1.65, 0.15], [1.9, -3.17, -0.21], [0.07, -0.04, -1.14]]}], "infrared_active_frequencies_cm-1": [59, 77, 130, 141, 178, 181, 205, 217, 234, 246, 268, 279, 283, 307, 311, 319, 344, 349, 354, 355, 398, 424, 447, 491, 544, 757, 770, 840, 859, 904, 912, 940, 1029], "permittivity_that_each_adds": [0.0, 0.62, 4.79, 27.9, 1.24, 0.01, 0.03, 2.98, 0.03, 0.0, 0.16, 0.19, 0.21, 0.28, 0.0, 0.0, 0.01, 0.01, 0.15, 0.47, 0.02, 0.01, 0.18, 0.0, 2.27, 0.04, 0.95, 0.49, 0.0, 0.01, 0.0, 0.0, 0.0], "other_optical_frequencies_cm-1": [70, 90, 105, 265, 274, 298, 359, 409, 418, 499, 769, 1015], "highest_polar_longitudinal_frequency_cm-1": 1029}, "measured": ["Measured on MoO3 (Pnma): electronic permittivity 5.7.", "Measured on MoO3 (Pnma): electronic permittivity 5.31.", "Measured on MoO3 (Pnma): highest zone-centre phonon 1000 cm⁻¹ (298 K, b_u Mo-O1 stretch, infrared spectroscopy).", "Measured on MoO3 (Pnma): highest zone-centre phonon 996 cm⁻¹ (298 K, b_u Mo-O stretch, infrared).", "Measured on MoO3 (Pnma): highest zone-centre phonon 1004 cm⁻¹ (298 K, b_u Mo-O stretch, infrared).", "Measured on MoO3 (Pnma): refractive index 2.3.", "Measured on MoO3 (Pnma): static permittivity 17 (at 1 kHz).", "Measured on MoO3 (phase not stated): static permittivity 12 (77 K, at 10 kHz)."], "ground_state": {"method": "r²SCAN", "program": "dft", "energy_above_hull_meV_per_atom": 0, "magnetic_order": "none"}, "notes_on_the_results": {"notes": ["Of the 43.1 that the ions add to the mean permittivity, 27.9 comes from the vibration at 141 cm⁻¹ (kinetic energy 66% O and 34% Mo) and 4.79 from that at 130 cm⁻¹ (63% Mo and 37% O). The lowest vibration that adds 0.1 or more is at 77 cm⁻¹ (93% O), and adds 0.62. The polar vibrations' mean frequency, weighted by what each adds and taken over inverse squares, is 150 cm⁻¹.", "The lowest optical vibration's kinetic energy is 88% O and 12% Mo, and the highest one's 97% O."]}, "run_times": {"this_property": ["r²SCAN DFPT Γ-point phonons, permittivity and Born charges with their ground state (16 atoms, 72 k-points, further k-points of its own for the field's response): 51 s on 16 vCPUs (AMD EPYC).", "r²SCAN DFPT Γ-point phonons with their ground state (16 atoms, 280 k-points): 91 s on 16 vCPUs (AMD EPYC).", "Together these used 38 vCPU-minutes."]}}